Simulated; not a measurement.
{"step": "CHC(CH)O* → CHCO* + CH*", "face": "RuAl(110)", "about": "Part of a network of reactions for the thermal atomic layer deposition of RuAl on itself. The slab was cut from the crystal at rev-vdW-DF2's lattice (a = 2.993 Å), and is 6.3 Å thick, with its lowest 50% of atoms held and Al and Ru outermost. In rev-vdW-DF2 its surface energy is 42% above that of the lowest face that was tried, (100), at chemical potentials midway between those of the film's equilibria with its two neighbouring solids. In rev-vdW-DF2's tests of this slab with Cl, CO and an adatom, a finer k-mesh than the energies' moved an energy of adsorption by up to 0.007 eV (0.4%), a wider cell (where the site was the same) by 0.01 eV (0.6%), and more held layers by 0.05 eV (2.7%), where the percentages are of those energies' mean size. The clean slab has no moment in rev-vdW-DF2, but r²SCAN+rVV10 has a magnetic state that is 1 meV an atom lower, which isn't used.", "method": "Plane-wave PAW DFT in our DFT code. rev-vdW-DF2 made the structures and vibrations, from starts that learned potentials proposed, and r²SCAN+rVV10, optB88-vdW and RPBE are single points on those structures. optB88-vdW is close kin to rev-vdW-DF2, so their agreement shows little, and RPBE has no dispersion, so it binds large fragments too weakly. A star marks what is adsorbed. Each fragment is alone in its cell on a clean face, where a film that grows is crowded and rough. Energies are electronic, with no zero-point energy unless they say so. The slab is Al32Ru32, with its lowest 32 atoms held, in a cell of 1.01 nm² by 22.5 Å, with a dipole correction. Its k-mesh is 2×2 shifted for structures and 3×3 for energies, which are extrapolated from a Gaussian smearing of 0.2 eV. Each energy had a search for lower electronic states. rev-vdW-DF2's also tested for a magnet, and the other methods have spin only where it found one. Wavenumbers are with the slab held still, so by the reduced mass the stretch of a bond to one of its atoms is too low, by up to about half where that atom is much the lighter. Reactants and products are each at their lowest found, and apart, from runs that aren't among those timed here. Atoms count as bonded within 1.22 times the sum of their covalent radii plus 0.1 Å, and hollows of different stacking aren't told apart.", "search": "The learned potential PET-MAD began 18 scans and 40 guesses with the bonds half made, and refined the lowest, which it also tried at 24 other places. Another learned potential climbed from 32 copies of the lowest tops. DFT tried 2 of the lowest paths, and a lower one may exist. Moves between sites and conformers are taken to be faster than the step. One calculator jumped between all these structures, which is the likely cause of any warning on its trajectory's energy.", "known_errors": ["Against 15 barriers of small molecules on Ru, Rh, Ir and NiAl, derived from measurements (three are those of functionals that match molecular beams, one of them RPBE), the mean absolute error was 0.41 eV (46% of the mean size) in rev-vdW-DF2, 0.50 (55%) in r²SCAN+rVV10, 0.35 (39%) in optB88-vdW and 0.16 (18%) in RPBE. On average rev-vdW-DF2 put the 7 from the gas 0.56 eV (77%) too low, the 5 splittings on the surface 0.29 eV (31%) too low and the 3 recombinations 0.28 eV (22%) too high. In rev-vdW-DF2, 29 differences between them of over 0.2 eV (0.87 on average) were 58% off, and 86% had the right sign. So rev-vdW-DF2 missed our pass mark (0.2 eV and 25%, with differences under 50% off and 85% right in sign). RPBE met it. Trends between faces are barely tested. No measured case had a halogen, a precursor or a large ligand, or was on Mo or a silicide.", "A random 162 steps were searched again on PET-MAD alone, about three times as hard and from another seed. In rev-vdW-DF2 its top was over 0.1 eV lower (about 14% of a typical barrier) in 24, and that much higher in 11. Only 10 of the lower ones were converged saddles that lead to the products, and those were at most 0.5 eV lower.", "As a test of the program alone, VASP made r²SCAN+rVV10 single points on the same structures for 1099 steps of smaller fragments without spin. Its barriers differed from our DFT code's by a mean 0.004 eV (0.6% of their mean size), and by at most 0.03."], "outcome": "The top is a saddle that was converged on DFT's forces, with a negative curvature along its mode. DFT relaxations from its two sides gave the structures before and after it. Those could stop at 0.05 eV/Å, so either may be a shelf and no true minimum.", "top_above_the_reactants_eV": {"rev-vdW-DF2": 0.43, "r²SCAN+rVV10": 0.47, "optB88-vdW": 0.43, "RPBE": 0.43, "range": "0.04 eV, 9% of their mean size (0.04 eV without RPBE)"}, "reaction_energy_eV": {"rev-vdW-DF2": -0.67, "r²SCAN+rVV10": -0.77, "optB88-vdW": -0.62, "RPBE": -0.46, "range": "0.31 eV, 49% of their mean size (0.15 eV without RPBE)", "signs": "agree"}, "rates": {"about": "By transition-state theory, at kT/h over the highest in free energy of the top and the two sides, with no tunnelling, diffusion or count of equivalent paths. Where two fragments meet, a constant is per site, and is to be multiplied by both coverages. The adsorbate's atoms vibrate harmonically on a rigid slab, with imaginary modes and those under 50 cm⁻¹ raised to that, which understates the entropy of what is loosely bound.", "°C": [200, 300, 400], "forward": {"rev-vdW-DF2_zero_point_change_to_the_top_eV": -0.07, "rev-vdW-DF2_prefactor_over_the_top_at_300_°C_per_s": "2.1e+13", "log10_rate_constant_per_s": {"rev-vdW-DF2": [9.3, 10.1, 10.6], "r²SCAN+rVV10": [8.9, 9.7, 10.3], "optB88-vdW": [9.3, 10.1, 10.6], "RPBE": [9.4, 10.1, 10.7], "range": [0.5, 0.4, 0.4], "range_without_RPBE": [0.4, 0.4, 0.3]}}, "backward": {"rev-vdW-DF2_zero_point_change_to_the_top_eV": -0.02, "rev-vdW-DF2_prefactor_over_the_top_at_300_°C_per_s": "1.8e+13", "log10_rate_constant_per_s": {"rev-vdW-DF2": [1.7, 3.8, 5.2], "r²SCAN+rVV10": [0.2, 2.6, 4.2], "optB88-vdW": [2.2, 4.2, 5.6], "RPBE": [4.0, 5.6, 6.8], "range": [3.8, 3.0, 2.6], "range_without_RPBE": [2.0, 1.6, 1.4]}}}, "in_rev-vdW-DF2": {"apart": {"CHC(CH)O*": "C to 1 Al and 2 Ru (×2); C to 1 Al", "CH*": "C to 2 Al and 2 Ru", "CHCO*": "C to 1 Al and 2 Ru (×2); O to 1 Al"}, "along_the_path": {"before": {"eV_against_the_top_on_the_structures_mesh": -0.44, "parting_C3–C4_Å": 1.55, "bonded": "C to 1 Al and 2 Ru (×2); C to 1 Al"}, "top": {"eV_against_the_top_on_the_structures_mesh": 0.0, "parting_C3–C4_Å": 2.26, "bonded": "C to 1 Al and 2 Ru (×2); C to 1 Al"}, "after": {"eV_against_the_top_on_the_structures_mesh": -1.21, "parting_C3–C4_Å": 3.95, "bonded": "C to 1 Al and 2 Ru (×2); C to 2 Al and 2 Ru; O to 1 Al"}}, "at_the_top": {"bonds_to_the_slab_Å": {"C1–Ru(s)": [2.13, 2.13], "C1–Al(s)": [2.28], "C3–Al(s)": [2.43], "C4–Ru(s)": [2.0, 2.01], "C4–Al(s)": [2.06]}, "own_bonds_Å": {"C1–H2": 1.11, "C1–C3": 1.43, "C4–H5": 1.1, "C3–O6": 1.18}, "bader_charge_e": -1.38, "bader_charges_e": {"C1": -0.51, "H2": 0.08, "C3": 0.87, "C4": -0.87, "H5": 0.09, "O6": -1.06}, "work_function_eV": {"clean": 4.91, "with_it": 5.12}, "d_band_centre_of_the_bonded_atoms_when_clean_eV": -0.83, "largest_move_of_a_slab_atom_Å": 0.11, "wavenumbers_cm-1": "269i 42 155 230 307 322 416 454 467 580 601 611 861 917 1014 1816 2874 2951", "structure_Å": "C1 0.00 0.00 1.53; H2 0.69 -0.49 2.25; C3 -0.98 0.69 2.31; C4 -2.61 1.84 1.25; H5 -2.92 2.07 2.28; O6 -1.27 0.90 3.44; Al(s) -1.32 0.93 -0.08; Ru(s) -0.46 -1.49 0.08; Ru(s) 1.25 0.93 0.08; Ru(s) -2.22 3.39 0.03; Ru(s) -3.94 0.96 0.03"}}, "run_times": ["a search for a fragment's poses with the learned potential PET-MAD (70 atoms): 516 s on 16 vCPUs (Intel Xeon).", "a search for a step's saddles with the learned potential PET-MAD (70 atoms): 2,112 s on 16 vCPUs (Intel Xeon).", "rev-vdW-DF2 search for a saddle and its ends in our DFT code, with the learned potential PET-MAD choosing the steps (70 atoms): 421 s on 16 vCPUs (AMD EPYC).", "rev-vdW-DF2 relaxation of a slab in our DFT code (64 atoms): 22 s on 16 vCPUs (AMD EPYC).", "rev-vdW-DF2 single point on a slab in our DFT code, with a search for lower electronic states, 3 runs (64 to 70 atoms): 40 to 566 s each on 16 vCPUs (AMD EPYC, Intel Xeon).", "r²SCAN+rVV10 single point on a slab in our DFT code, with a search for lower electronic states, 2 runs (64 to 70 atoms): 60 to 94 s each on 16 vCPUs (AMD EPYC).", "optB88-vdW single point on a slab in our DFT code, with a search for lower electronic states, 2 runs (64 to 70 atoms): 60 to 61 s each on 16 vCPUs (Intel Xeon).", "RPBE single point on a slab in our DFT code, with a search for lower electronic states, 2 runs (64 to 70 atoms): 22 to 75 s each on 16 vCPUs (Intel Xeon).", "searches for saddles and their ends with a learned potential, and not DFT (70 atoms): 8 s on one shared H100.", "rev-vdW-DF2 force constants of an adsorbate by finite differences in our DFT code (70 atoms): 456 s on 16 vCPUs (Intel Xeon)."]}